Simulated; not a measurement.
{"formula": "LaPd3Si2", "space_group": "C2/m", "property": "Bader charges", "method": {"name": "r²SCAN, with Bader's analysis of the density", "program": "our DFT code", "known_error": "In our tests on over 100 crystals, our DFT code's and VASP's mean charges of an element differed by 0.01 e in the median, and by about 0.3 e at most, in perchlorates, where our DFT code's match a calculation with all the electrons."}, "notes": ["Sites are numbered by element in the order of the structure's list, and are given only where an element's atoms differ by 0.05 e or more.", "A Bader charge is not an oxidation state: in a salt it's usually smaller, and in an alloy it also counts how the atoms share the space.", "Our own script averages the atoms' charges, and gives any maximum of the density on a bond between two like atoms of a non-metal or metalloid to those atoms.", "Electrons between the atoms, as in an electride, count as an atom's unless the density has a maximum there."], "values": {"mean_charges_e": {"La": 1.6, "Pd": -0.66, "Si": 0.19}, "charges_of_unlike_sites_e": {"Pd1": -0.63, "Pd2": -0.69, "Pd3": -0.62, "Pd4": -0.7, "Pd5": -0.67, "Si1": 0.19, "Si2": 0.44, "Si3": -0.05}, "mean_basin_volumes_Å3": {"La": 20.5, "Pd": 18.6, "Si": 14.9}}, "structure": {"cell": {"a": 16.473, "b": 4.073, "c": 10.012, "beta": 108.69}, "sites": [["La", "2a", 0, 0, 0], ["La", "4i", 0.153, 0, 0.6949], ["Pd", "2d", 0, 0.5, 0.5], ["Pd", "4i", 0.0457, 0, 0.3355], ["Pd", "4i", 0.2213, 0, 0.3937], ["Pd", "4i", 0.322, 0, 0.038], ["Pd", "4i", 0.3696, 0, 0.7975], ["Si", "4i", 0.201, 0, 0.1301], ["Si", "4i", 0.3635, 0, 0.5557], ["Si", "4i", 0.4702, 0, 0.23]], "relaxed_in": "r²SCAN", "starting_structure": "a calculated one from the Alexandria database"}, "ground_state": {"method": "r²SCAN", "program": "our DFT code", "energy_above_hull_meV_per_atom": 7, "magnetic_order": "none"}, "run_times": {"this_property": ["Our DFT code, r²SCAN single point with Bader charges (18 atoms, 288 k-points): 28 s on 16 vCPUs (AMD EPYC)."]}}